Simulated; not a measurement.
{"subject": "Diffusion of Sb along the coincidence interface of Ru(0001) with β-Si3N4(0001)", "series": ["Solutes and the host's own atoms diffusing along the coincidence interface of Ru(0001) with β-Si3N4(0001), in which the moving element changes", "Diffusion of Sb along interfaces of Ru (hcp), in which the liner or cap changes"], "method": "Plane-wave PAW r²SCAN, at a cutoff of 510 eV, with no spin–orbit coupling, zero-point energy, tunnelling or entropy. The periodic cell has 318 sites and one defect, 13.5 Å from its images. Its size is fixed, as are the atoms at its second interface, 12.5 Å away. The perfect crystal's cell has 96 sites, and meshes that are about as dense. A learned potential proposed the defect's forms and the hops between them, some of several atoms at once, from 4.5 Å into the Ru, where heights are negative, to 1.0 Å beyond the interface. The guest wasn't tried on the sites of the Si3N4 or inside that, where it may lie lower. An optimiser of ours then relaxed on r²SCAN's forces the forms that might be lowest, and the forms and saddles of the lowest routes, aiming at 0.03 eV/Å, on 2 k-points and with a Gaussian smearing of 0.25 eV. Those runs had no spin. It passed by those of the host's hops that the potential, corrected by the case's DFT results, put about 0.3 eV or more under their route's top. Hops in which atoms pass from site to site in a ring round the cell were left out. Each relaxed hop was traced from end to end, in steps that move no atom by more than about 1 Å, so a short one may have no points but its ends and its top. No frequencies were calculated. Each energy is a single point on 16 k-points, with a search for lower electronic states, extrapolated from a smearing of 0.15 eV. There the program solves a few k-points and interpolates to the rest, and the search's trials take a coarser mesh. The other methods are such single points on r²SCAN's deciding structures, on 16 k-points, scaled to their own volume of Ru: PBEsol (480 eV, lengths × 0.9954) and RPBE (480 eV, lengths × 1.0116). Lengths, charges and moments are r²SCAN's. A route is a chain of hops that carries Sb on without end, at least partly along the named direction, and its migration barrier is its highest point over that defect's lowest form. A guest and its vacancy or extra atom travel together, within about half the cell's width, so routes on which they part are left out. Each activation energy counts from the lowest state in its own cell, so where the interface binds the mover it can have a higher one than the crystal and still carry more. An activation energy adds the cost of forming that defect from the lowest state of Sb in the same cell, with the host's atoms taken from or given to the perfect crystal.", "known_errors": "In random cases without a gap, a second search, twice as hard and on another potential, changed the easiest direction's value by 0.03 eV on average (2% of the mean value), and by over 0.1 eV in 4 of 32, and the other direction's by 0.02 eV on average (1% of the mean value), and by over 0.1 eV in 3 of 32. In tests, mostly of metals' grain boundaries, a new search in a cell of about twice the area changed the easiest direction's value by 0.15 eV on average (8% of the mean value), and by over 0.1 eV in 7 of 12, and the other direction's by 0.13 eV on average (6% of the mean value), and by over 0.1 eV in 3 of 11. One ordered boundary or interface at 0 K isn't a real one, which is more disordered and has many routes.", "lab_check": "This sort missed its lab check, of activation energies along wires' interfaces. Differences between liners or caps were off by 0.39 eV, or 128% of their measured size. Real liners and caps are often amorphous, and ours are crystals.", "clean_interface": {"method": "r²SCAN", "surface_cells_of_wire_and_partner": [25, 3], "angle_between_their_shortest_lattice_vectors_deg": 30.0, "wire_strain_percent": 0, "partner_principal_strains_percent": [2.6, 2.6], "wire_thickness_A": 12.5, "partner_thickness_A": 12.0, "wire_atoms_in_a_full_layer": 25, "wire_atoms_added_at_the_interface": 0, "wires_outer_layers": [{"atoms": 25, "spacing_from_the_partners_first_layer_A": 2.01}], "pairs_across_the_interface": {"Ru-N": {"shortest_A": 2.09, "within_2.6_A": {"pairs_per_nm2": 11.4, "mean_A": 2.26}}, "Ru-Si": {"shortest_A": 2.3, "within_3.08_A": {"pairs_per_nm2": 17.1, "mean_A": 2.69}}}, "work_of_separation_J_m2": 2.63, "work_of_parting_one_layer_within_the_wire_J_m2": 5.14, "found_by": "learned potentials' searches over translations and the number of the wire's atoms, with the lowest forms relaxed in r²SCAN. The orientation and termination were chosen, and the interface was kept sharp."}, "in_the_perfect_crystal": [{"defect": "Sb on a site", "searched": {"PET-MAD": {"starts": 5, "forms": 1}, "r²SCAN": {"forms": 1}}, "forms": [{"form": "A", "Sb": {"neighbours_A": {"Ru": [2.71, 2.71, 2.71, 2.71, 2.71, 2.71, 2.76, 2.76, 2.76, 2.76, 2.77, 2.77]}, "next_atom_beyond_those_A": 3.78, "Voronoi_volume_A3": 14.5, "from_the_nearest_Ru_site_A": 0.0, "Bader_charge_e": 0.44}, "over_the_lowest_form_eV": {"r²SCAN": 0.0}}], "lowest_form_over_the_lowest_state_of_Sb_here_eV": {"r²SCAN": 0.0, "PBEsol": 0.0, "RPBE": 0.0}}, {"defect": "Sb in place of Ru, with one Ru vacancy", "searched": {"PET-MAD": {"starts": 40, "forms": 9, "paths": 30}, "r²SCAN": {"forms": 3, "paths": 3, "further_tops_looked_at": 2}}, "forms": [{"form": "A", "Sb": {"neighbours_A": {"Ru": [2.65, 2.65, 2.68, 2.69, 2.76, 2.76, 2.77, 2.81, 2.81, 2.83, 2.84]}, "next_atom_beyond_those_A": 3.68, "Voronoi_volume_A3": 16.0, "from_the_nearest_Ru_site_A": 0.16, "Bader_charge_e": 0.4}, "emptiest_Ru_site_before_it_was_emptied": {"neighbours_A": {"Ru": [2.64, 2.64, 2.64, 2.64, 2.64, 2.64, 2.7, 2.7, 2.7, 2.7, 2.7, 2.7]}, "next_atom_beyond_those_A": 3.78, "Voronoi_volume_A3": 13.5}, "nearest_atom_to_that_site_now_A": 2.48, "Sb_to_that_A": 2.48, "over_the_lowest_form_eV": {"r²SCAN": 0.0}}, {"form": "B", "Sb": {"neighbours_A": {"Ru": [2.67, 2.67, 2.7, 2.71, 2.71, 2.73, 2.76, 2.76, 2.81, 2.83, 2.9]}, "next_atom_beyond_those_A": 3.68, "Voronoi_volume_A3": 15.9, "from_the_nearest_Ru_site_A": 0.13, "Bader_charge_e": 0.38}, "emptiest_Ru_site_before_it_was_emptied": {"neighbours_A": {"Ru": [2.64, 2.64, 2.64, 2.64, 2.64, 2.64, 2.7, 2.7, 2.7, 2.7, 2.7, 2.7]}, "next_atom_beyond_those_A": 3.78, "Voronoi_volume_A3": 13.5}, "nearest_atom_to_that_site_now_A": 2.57, "Sb_to_that_A": 2.57, "over_the_lowest_form_eV": {"r²SCAN": 0.11}}, {"form": "C", "Sb": {"neighbours_A": {"Ru": [2.71, 2.71, 2.71, 2.71, 2.71, 2.71, 2.76, 2.76, 2.76, 2.76, 2.78, 2.78]}, "next_atom_beyond_those_A": 3.78, "Voronoi_volume_A3": 14.5, "from_the_nearest_Ru_site_A": 0.0, "Bader_charge_e": 0.44}, "emptiest_Ru_site_before_it_was_emptied": {"neighbours_A": {"Ru": [2.64, 2.64, 2.64, 2.64, 2.64, 2.64, 2.7, 2.7, 2.7, 2.7, 2.7, 2.7]}, "next_atom_beyond_those_A": 3.78, "Voronoi_volume_A3": 13.5}, "nearest_atom_to_that_site_now_A": 2.61, "Sb_to_that_A": 4.68, "over_the_lowest_form_eV": {"r²SCAN": 0.66}}], "lowest_form_over_the_lowest_state_of_Sb_here_eV": {"r²SCAN": 2.16, "PBEsol": 2.36, "RPBE": 2.03}, "main_hops": [{"hop": 1, "between_forms": ["B", "B"], "atoms_that_move_A": [["Sb", 2.44]], "Sb_at_the_top": {"neighbours_A": {"Ru": [2.44, 2.5, 2.5, 2.59, 2.9, 2.9, 2.9, 2.91]}, "next_atom_beyond_those_A": 3.49, "Voronoi_volume_A3": 17.7, "Bader_charge_e": 0.51}, "top_over_its_two_ends_eV": {"r²SCAN": [0.94, 0.94]}, "top_over_the_lowest_form_eV": {"r²SCAN": 1.05}}, {"hop": 2, "between_forms": ["B", "B"], "atoms_that_move_A": [["Ru", 2.79]], "Ru_at_the_top": {"neighbours_A": {"Ru": [2.37, 2.49, 2.49, 2.79, 2.79, 2.8, 2.8], "Sb": [2.62]}, "next_atom_beyond_those_A": 3.44, "Voronoi_volume_A3": 17.0, "Bader_charge_e": 0.0}, "top_over_its_two_ends_eV": {"r²SCAN": [2.44, 2.44]}, "top_over_the_lowest_form_eV": {"r²SCAN": 2.55}}, {"hop": 3, "between_forms": ["B", "C"], "atoms_that_move_A": [["Ru", 2.61]], "Ru_at_the_top": {"neighbours_A": {"Ru": [2.38, 2.44, 2.44, 2.56, 2.78, 2.78, 2.85, 2.85]}, "next_atom_beyond_those_A": 3.39, "Voronoi_volume_A3": 16.8, "Bader_charge_e": 0.08}, "top_over_its_two_ends_eV": {"r²SCAN": [2.47, 1.92]}, "top_over_the_lowest_form_eV": {"r²SCAN": 2.58}}], "lowest_route_in_any_direction": {"hops_in_a_repeat": 5, "repeat_A": 2.7, "highest_hop": 3, "migration_barrier_eV": {"r²SCAN": 2.58, "PBEsol": 2.65, "RPBE": 2.37}}}, {"defect": "Sb as an interstitial, or on a site beside an interstitial Ru atom", "not_calculated": "The learned potential put this defect's forms, and any routes that it found, over 1 eV above another's."}], "at_the_interface": [{"defect": "Sb on a site", "searched": {"PET-MAD": {"starts": 34, "forms": 18}, "r²SCAN": {"forms": 1}}, "forms": [{"form": "A", "Sb": {"height_A": -0.88, "neighbours_A": {"Ru": [2.64, 2.64, 2.64, 2.73, 2.73, 2.74, 2.79, 2.79, 2.8], "N": [3.13, 3.16, 3.16, 3.16]}, "next_atom_beyond_those_A": 3.68, "Voronoi_volume_A3": 16.1, "from_the_nearest_Ru_site_A": 0.15, "Bader_charge_e": 0.45}, "over_the_lowest_form_eV": {"r²SCAN": 0.0}}], "lowest_form_over_the_lowest_state_of_Sb_here_eV": {"r²SCAN": 0.0, "PBEsol": 0.0, "RPBE": 0.0}}, {"defect": "Sb in place of Ru, with one Ru vacancy", "searched": {"PET-MAD": {"starts": 292, "forms": 263, "paths": 232}, "r²SCAN": {"forms": 14, "paths": 9}}, "forms": [{"form": "A", "Sb": {"height_A": -0.87, "neighbours_A": {"Ru": [2.67, 2.69, 2.7, 2.7, 2.71, 2.72, 2.8, 2.96], "N": [3.09, 3.14, 3.16, 3.3]}, "next_atom_beyond_those_A": 3.64, "Voronoi_volume_A3": 17.8, "from_the_nearest_Ru_site_A": 0.25, "Bader_charge_e": 0.41}, "emptiest_Ru_site_before_it_was_emptied": {"height_A": -0.91, "neighbours_A": {"N": [2.38, 2.84], "Si": [2.49, 2.83], "Ru": [2.58, 2.6, 2.61, 2.68, 2.7, 2.71, 2.73, 2.83, 2.87]}, "next_atom_beyond_those_A": 3.63, "Voronoi_volume_A3": 13.4}, "nearest_atom_to_that_site_now_A": 2.41, "Sb_to_that_A": 2.41, "over_the_lowest_form_eV": {"r²SCAN": 0.0}}, {"form": "B", "Sb": {"height_A": -0.71, "neighbours_A": {"N": [2.1]}, "next_atom_beyond_those_A": 2.67, "Voronoi_volume_A3": 16.8, "from_the_nearest_Ru_site_A": 0.28, "Bader_charge_e": 0.7}, "emptiest_Ru_site_before_it_was_emptied": {"height_A": -0.96, "neighbours_A": {"N": [2.49], "Ru": [2.56, 2.62, 2.62, 2.63, 2.66, 2.68, 2.71, 2.82, 2.85], "Si": [2.62]}, "next_atom_beyond_those_A": 3.4, "Voronoi_volume_A3": 14.9}, "nearest_atom_to_that_site_now_A": 2.57, "Sb_to_that_A": 2.57, "over_the_lowest_form_eV": {"r²SCAN": 0.38}}, {"form": "C", "Sb": {"height_A": -0.95, "neighbours_A": {"Ru": [2.66, 2.68, 2.7, 2.71, 2.71, 2.73, 2.75, 2.76], "N": [2.75], "Si": [2.84]}, "next_atom_beyond_those_A": 3.4, "Voronoi_volume_A3": 17.2, "from_the_nearest_Ru_site_A": 0.11, "Bader_charge_e": 0.41}, "emptiest_Ru_site_before_it_was_emptied": {"height_A": -1.07, "neighbours_A": {"N": [2.23], "Si": [2.38], "Ru": [2.52, 2.59, 2.62, 2.65, 2.68, 2.7, 2.78, 2.82, 2.82]}, "next_atom_beyond_those_A": 3.02, "Voronoi_volume_A3": 13.0}, "nearest_atom_to_that_site_now_A": 2.18, "Sb_to_that_A": 2.91, "over_the_lowest_form_eV": {"r²SCAN": 0.79}}, {"form": "D", "Sb": {"height_A": -0.95, "neighbours_A": {"Ru": [2.63, 2.66, 2.7, 2.72, 2.72, 2.76, 2.87, 2.93, 3.03], "Si": [2.77], "N": [2.83, 3.34]}, "next_atom_beyond_those_A": 3.74, "Voronoi_volume_A3": 16.8, "from_the_nearest_Ru_site_A": 0.09, "Bader_charge_e": 0.37}, "emptiest_Ru_site_before_it_was_emptied": {"height_A": -1.18, "neighbours_A": {"Si": [2.3], "Ru": [2.5, 2.52, 2.55, 2.63, 2.64, 2.65, 2.67, 2.69, 2.83]}, "next_atom_beyond_those_A": 3.07, "Voronoi_volume_A3": 13.3}, "nearest_atom_to_that_site_now_A": 2.14, "Sb_to_that_A": 4.67, "over_the_lowest_form_eV": {"r²SCAN": 1.69}}, {"form": "E", "Sb": {"height_A": -0.77, "neighbours_A": {"N": [2.27], "Ru": [2.57, 2.73, 2.77, 2.85, 2.86, 2.87, 2.96, 3.03], "Si": [2.78]}, "next_atom_beyond_those_A": 3.46, "Voronoi_volume_A3": 17.4, "from_the_nearest_Ru_site_A": 0.31, "Bader_charge_e": 0.64}, "emptiest_Ru_site_before_it_was_emptied": {"height_A": -0.98, "neighbours_A": {"N": [2.15], "Ru": [2.56, 2.62, 2.62, 2.63, 2.64, 2.69, 2.7, 2.82, 2.82]}, "next_atom_beyond_those_A": 3.19, "Voronoi_volume_A3": 14.2}, "nearest_atom_to_that_site_now_A": 2.34, "Sb_to_that_A": 2.34, "over_the_lowest_form_eV": {"r²SCAN": 1.69}}], "lowest_form_over_the_lowest_state_of_Sb_here_eV": {"r²SCAN": 0.77, "PBEsol": 0.97, "RPBE": 0.73}, "main_hops": [{"hop": 1, "between_forms": ["B", "E"], "atoms_that_move_A": [["Sb", 2.32]], "Sb_at_the_top": {"height_A": -0.74, "neighbours_A": {"N": [2.07], "Ru": [2.47, 2.55, 2.65], "Si": [2.72]}, "next_atom_beyond_those_A": 3.05, "Voronoi_volume_A3": 18.9, "Bader_charge_e": 0.86}, "top_over_its_two_ends_eV": {"r²SCAN": [1.55, 0.24]}, "top_over_the_lowest_form_eV": {"r²SCAN": 1.93}}, {"hop": 2, "between_forms": ["one that isn't listed", "one that isn't listed"], "atoms_that_move_A": [["Ru", 2.57]], "Ru_at_the_top": {"height_A": -0.92, "neighbours_A": {"Si": [2.34], "Ru": [2.47, 2.52, 2.77], "Sb": [2.51], "N": [2.8]}, "next_atom_beyond_those_A": 3.03, "Voronoi_volume_A3": 16.9, "Bader_charge_e": -0.29}, "top_over_the_lowest_form_eV": {"r²SCAN": 2.65}}, {"hop": 3, "between_forms": ["D", "C"], "atoms_that_move_A": [["Ru", 2.58]], "Ru_at_the_top": {"height_A": -0.99, "neighbours_A": {"Si": [2.28], "N": [2.28], "Ru": [2.42, 2.48, 2.49]}, "next_atom_beyond_those_A": 2.79, "Voronoi_volume_A3": 15.5, "Bader_charge_e": -0.22}, "top_over_its_two_ends_eV": {"r²SCAN": [1.02, 1.92]}, "top_over_the_lowest_form_eV": {"r²SCAN": 2.71}}], "lowest_route_along_[2-1-10]": {"hops_in_a_repeat": 23, "repeat_A": {"[2-1-10]": 13.52, "[01-10]": 0.0}, "highest_hop": 3, "migration_barrier_eV": {"r²SCAN": 2.71, "PBEsol": 2.76, "RPBE": 2.55}}, "lowest_route_along_[01-10]": {"hops_in_a_repeat": 23, "repeat_A": {"[2-1-10]": 6.76, "[01-10]": 11.71}, "highest_hop": 3, "migration_barrier_eV": {"r²SCAN": 2.71, "PBEsol": 2.76, "RPBE": 2.55}}}, {"defect": "Sb as an interstitial, or on a site beside an interstitial Ru atom", "not_calculated": "The learned potential put this defect's forms, and any routes that it found, over 1 eV above another's."}], "result": {"in the perfect crystal": {"carried_in_r²SCAN_by": "Sb in place of Ru, with one Ru vacancy", "activation_energy_eV": {"r²SCAN": 4.74, "PBEsol": 5.01, "RPBE": 4.4}}, "along [2-1-10]": {"carried_in_r²SCAN_by": "Sb in place of Ru, with one Ru vacancy", "activation_energy_eV": {"r²SCAN": 3.49, "PBEsol": 3.73, "RPBE": 3.28}}, "along [01-10]": {"carried_in_r²SCAN_by": "Sb in place of Ru, with one Ru vacancy", "activation_energy_eV": {"r²SCAN": 3.49, "PBEsol": 3.73, "RPBE": 3.28}}, "segregation_energy_eV_negative_if_bound": {"r²SCAN": -1.45, "PBEsol": -1.52, "RPBE": -1.38}, "easiest_top_over_the_lowest_state_in_the_perfect_crystal_eV": {"r²SCAN": 2.04, "PBEsol": 2.21, "RPBE": 1.89}, "easiest_direction_less_the_perfect_crystal_eV": {"r²SCAN": -1.25, "PBEsol": -1.28, "RPBE": -1.12}, "agreement": "The methods agree on the sign. In r²SCAN, PBEsol and RPBE the activation energy is lower along the interface. They span 0.16 eV, or 12% of the largest.", "with_the_segregation_energy_counted": {"about": "That difference plus the segregation energy is the change in the activation energy of the flux of Sb, while it's dilute and in equilibrium with the perfect crystal. A strongly bound one soon fills its sites, and then gains less.", "easiest_direction_less_the_perfect_crystal_eV": {"r²SCAN": -2.7, "PBEsol": -2.8, "RPBE": -2.5}, "agreement": "The methods agree on the sign. In r²SCAN, PBEsol and RPBE that flux has a lower activation energy along the interface. They span 0.30 eV, or 11% of the largest."}, "log10_rates": {"about": "The common logarithm of (kT/h) exp(−E/kT), per second, with that activation energy as E. The prefactor is assumed, and entropies and correlation are left out, so it may be off by a few powers of ten.", "at_100_C": {"easiest direction": {"r²SCAN": -34.2, "PBEsol": -37.5, "RPBE": -31.4, "spread": 6.1}, "perfect crystal": {"r²SCAN": -51.1, "PBEsol": -54.8, "RPBE": -46.5, "spread": 8.3}}, "at_400_C": {"easiest direction": {"r²SCAN": -13.0, "PBEsol": -14.8, "RPBE": -11.4, "spread": 3.4}, "perfect crystal": {"r²SCAN": -22.3, "PBEsol": -24.4, "RPBE": -19.8, "spread": 4.6}}}}, "structures": {"of": "Sb in place of Ru, with one Ru vacancy, at the interface, relaxed in r²SCAN", "cell_A": [[13.5215, 0.0, 0.0], [-6.7608, 11.71, 0.0], [0.0, 0.0, 24.551]], "interface_at_z_A": 12.28, "symbols": "Si Si Si N N N N Si Si Si N N N N Si Si Si N N N N Si Si Si N N N N Si Si Si N N N N Si Si Si N N N N Ru Ru Ru Ru Ru Ru Ru Ru Ru Ru Ru Ru Ru Ru Ru Ru Ru Ru Ru Ru Ru Ru Ru Ru Ru Si Si Si N N N N Si Si Si N N N N Si Si Si N N N N Si Si Si N N N N Si Si Si N N N N Si Si Si N N N N Si Si Si N N N N Si Si Si N N N N Si Si Si N N N N Si Si Si N N N N Si Si Si N N N N Si Si Si N N N N Si Si Si N N N N Si Si Si N N N N Si Si Si N N N N Si Si Si N N N N Si Si Si N N N N Si Si Si N N N N Ru Ru Ru Ru Ru Ru Ru Ru Ru Ru Ru Ru Ru Ru Ru Ru Ru Ru Ru Ru Ru Ru Ru Ru Ru Ru Ru Ru Ru Ru Ru Ru Ru Ru Ru Ru Ru Ru Ru Ru Ru Ru Ru Ru Ru Ru Ru Ru Ru Ru Ru Ru Ru Ru Ru Ru Ru Ru Ru Ru Ru Ru Ru Ru Ru Ru Ru Ru Ru Ru Ru Ru Ru Ru Ru Ru Ru Ru Ru Ru Ru Ru Ru Ru Ru Ru Ru Ru Ru Ru Ru Ru Ru Ru Ru Ru Ru Ru Ru Ru Ru Ru Ru Ru Ru Ru Ru Ru Ru Ru Ru Ru Ru Ru Ru Ru Ru Ru Ru Ru Ru Ru Ru Sb", "lowest_form_A": [[5.56, 6.4, 21.94], [5.19, 9.4, 21.88], [2.72, 7.6, 21.95], [4.49, 7.79, 22.01], [11.28, 1.07, 21.82], [6.95, 1.43, 21.82], [2.04, 9.21, 21.82], [-1.22, 10.32, 21.88], [5.22, 1.65, 21.95], [-4.0, 11.5, 21.94], [4.5, 0.03, 22.01], [4.53, 5.0, 21.82], [0.17, 5.33, 21.82], [2.06, 1.39, 21.82], [-1.19, 2.46, 21.95], [-1.56, 5.52, 21.94], [9.54, 3.7, 21.88], [-2.23, 3.9, 22.01], [-2.26, 8.89, 21.8], [6.95, 9.22, 21.8], [8.83, 5.32, 21.8], [7.97, 1.47, 23.22], [1.5, 10.07, 23.22], [10.8, 0.17, 23.22], [9.01, 0.0, 23.22], [2.04, 6.82, 23.37], [6.61, 6.43, 23.38], [4.72, 10.33, 23.2], [1.08, 5.34, 23.28], [1.6, 2.17, 23.28], [4.08, 4.2, 23.28], [2.25, 3.9, 23.21], [-4.5, 10.58, 23.38], [-0.18, 10.26, 23.2], [4.88, 2.63, 23.37], [7.9, 9.18, 23.23], [8.38, 6.16, 23.23], [-2.76, 8.08, 23.23], [-4.51, 7.81, 23.18], [8.97, 2.83, 23.2], [-0.17, 2.26, 23.37], [-2.11, 6.41, 23.38], [4.95, 10.17, 0.68], [10.39, 0.82, 0.84], [9.0, 3.11, 0.68], [7.59, 5.4, 0.71], [6.31, 7.77, 0.62], [-5.88, 10.24, 0.71], [-0.46, 0.89, 0.66], [-1.81, 3.14, 0.74], [-3.13, 5.49, 0.62], [-4.51, 7.81, 0.79], [-3.19, 10.16, 0.62], [2.24, 0.79, 0.64], [0.85, 3.18, 0.82], [-0.44, 5.47, 0.64], [-1.72, 7.78, 0.71], [-0.43, 10.15, 0.68], [4.94, 0.76, 0.74], [3.58, 3.05, 0.82], [2.33, 5.48, 0.82], [1.0, 7.76, 0.66], [2.27, 10.11, 0.84], [7.61, 0.78, 0.84], [6.22, 3.07, 0.66], [4.96, 5.45, 0.64], [3.63, 7.81, 0.74], [5.67, 6.38, 13.29], [5.34, 9.53, 13.32], [2.92, 7.55, 13.36], [4.68, 7.89, 13.37], [11.31, 1.19, 13.33], [6.85, 1.38, 13.31], [2.17, 9.1, 13.33], [-1.12, 10.15, 13.3], [5.13, 1.54, 13.33], [-4.01, 11.43, 13.3], [-2.22, 11.55, 13.36], [4.55, 5.04, 13.24], [0.24, 5.51, 13.31], [2.15, 1.36, 13.27], [-1.09, 2.49, 13.27], [-1.46, 5.58, 13.26], [9.54, 3.7, 13.28], [11.34, 3.93, 13.24], [-2.12, 8.75, 13.21], [7.05, 9.35, 13.23], [8.77, 5.24, 13.23], [7.96, 1.4, 14.61], [1.62, 10.05, 14.63], [10.78, 0.24, 14.63], [9.04, -0.01, 14.55], [2.37, 6.71, 14.77], [6.61, 6.37, 14.74], [4.78, 10.36, 14.71], [1.25, 5.36, 14.67], [1.62, 2.29, 14.64], [4.02, 4.12, 14.63], [2.28, 3.92, 14.55], [-4.47, 10.62, 14.76], [-0.13, 10.21, 14.71], [4.7, 2.49, 14.72], [8.04, 9.22, 14.65], [8.34, 6.18, 14.63], [-2.71, 7.94, 14.62], [-4.47, 7.79, 14.57], [9.02, 2.82, 14.68], [-0.13, 2.49, 14.72], [-2.04, 6.35, 14.72], [5.58, 6.38, 16.15], [5.27, 9.44, 16.12], [2.8, 7.62, 16.17], [4.56, 7.82, 16.13], [11.3, 1.05, 16.11], [7.01, 1.44, 16.1], [2.08, 9.23, 16.12], [-1.18, 10.26, 16.11], [5.26, 1.62, 16.14], [-3.97, 11.52, 16.15], [4.55, -0.0, 16.11], [4.55, 4.94, 16.11], [0.26, 5.35, 16.12], [2.06, 1.43, 16.12], [-1.18, 2.47, 16.13], [-1.5, 5.5, 16.13], [9.54, 3.7, 16.11], [11.3, 3.89, 16.1], [-2.21, 8.83, 16.08], [7.02, 9.24, 16.09], [8.81, 5.31, 16.1], [7.99, 1.43, 17.53], [1.57, 10.09, 17.54], [10.8, 0.19, 17.54], [9.04, 0.0, 17.53], [2.27, 6.77, 17.6], [6.56, 6.36, 17.59], [4.77, 10.29, 17.55], [1.24, 5.33, 17.56], [1.56, 2.29, 17.55], [4.04, 4.09, 17.54], [2.28, 3.9, 17.53], [-4.49, 10.67, 17.59], [-0.2, 10.26, 17.55], [4.77, 2.48, 17.58], [8.0, 9.23, 17.53], [8.32, 6.18, 17.53], [-2.72, 7.98, 17.52], [-4.48, 7.8, 17.52], [9.03, 2.86, 17.55], [-0.2, 2.46, 17.58], [-2.0, 6.37, 17.57], [5.57, 6.38, 19.02], [5.24, 9.42, 18.99], [2.77, 7.62, 19.04], [4.53, 7.8, 19.04], [11.3, 1.04, 18.98], [7.0, 1.45, 18.98], [2.03, 9.23, 18.99], [-1.2, 10.28, 18.99], [5.24, 1.62, 19.02], [-4.0, 11.52, 19.03], [4.52, 0.0, 19.03], [4.54, 4.94, 18.99], [0.24, 5.35, 18.99], [2.03, 1.42, 18.99], [-1.19, 2.48, 19.02], [-1.52, 5.52, 19.02], [9.53, 3.71, 18.99], [-2.24, 3.9, 19.02], [-2.22, 8.84, 18.96], [7.0, 9.25, 18.97], [8.79, 5.32, 18.97], [7.98, 1.44, 20.41], [1.53, 10.1, 20.41], [10.78, 0.18, 20.41], [9.02, 0.0, 20.44], [2.25, 6.76, 20.48], [6.55, 6.37, 20.47], [4.74, 10.28, 20.42], [1.22, 5.33, 20.42], [1.54, 2.29, 20.42], [4.02, 4.09, 20.42], [2.26, 3.9, 20.45], [-4.5, 10.66, 20.47], [-0.22, 10.28, 20.42], [4.74, 2.48, 20.47], [7.98, 9.23, 20.4], [8.3, 6.19, 20.4], [-2.74, 7.99, 20.39], [-4.5, 7.81, 20.42], [9.03, 2.87, 20.42], [-0.21, 2.46, 20.47], [-2.02, 6.38, 20.46], [3.63, 10.94, 2.86], [8.99, 1.58, 2.86], [7.64, 3.89, 2.76], [6.3, 6.27, 2.84], [4.98, 8.6, 2.74], [6.3, 10.95, 2.76], [11.73, 1.58, 2.78], [10.34, 3.92, 2.74], [9.01, 6.2, 2.76], [7.62, 8.61, 2.76], [-4.49, 10.92, 2.84], [0.91, 1.54, 2.78], [-0.5, 3.94, 2.81], [-1.83, 6.24, 2.84], [-3.12, 8.61, 2.76], [-1.81, 10.9, 2.74], [3.59, 1.51, 2.8], [2.25, 3.91, 2.82], [0.87, 6.25, 2.78], [-0.44, 8.59, 2.77], [0.89, 10.9, 2.86], [6.28, 1.57, 2.79], [4.96, 3.93, 2.78], [3.65, 6.26, 2.81], [2.25, 8.57, 2.78], [4.96, 10.14, 4.92], [10.35, 0.79, 4.93], [9.0, 3.14, 4.92], [7.65, 5.46, 4.91], [6.29, 7.82, 4.92], [7.64, 10.15, 4.91], [-0.47, 0.78, 4.93], [11.69, 3.13, 4.93], [10.34, 5.46, 4.92], [-4.52, 7.81, 4.91], [-3.16, 10.15, 4.92], [2.24, 0.78, 4.92], [0.87, 3.12, 4.92], [-0.47, 5.48, 4.92], [-1.82, 7.82, 4.9], [-0.48, 10.14, 4.92], [4.95, 0.77, 4.93], [3.6, 3.12, 4.93], [2.24, 5.48, 4.94], [0.89, 7.82, 4.92], [2.25, 10.14, 4.93], [7.63, 0.78, 4.93], [6.3, 3.12, 4.92], [4.95, 5.46, 4.93], [3.6, 7.82, 4.93], [3.59, 10.92, 7.09], [9.0, 1.56, 7.08], [7.65, 3.9, 7.06], [6.3, 6.24, 7.09], [4.92, 8.59, 7.07], [6.28, 10.92, 7.08], [11.71, 1.54, 7.07], [10.35, 3.89, 7.07], [9.0, 6.27, 7.05], [7.66, 8.58, 7.05], [-4.54, 10.95, 7.1], [0.88, 1.56, 7.06], [-0.48, 3.91, 7.08], [-1.82, 6.26, 7.09], [-3.19, 8.59, 7.05], [-1.82, 10.95, 7.07], [3.59, 1.57, 7.08], [2.23, 3.91, 7.08], [0.87, 6.26, 7.08], [-0.47, 8.61, 7.07], [0.88, 10.94, 7.08], [6.29, 1.58, 7.1], [4.95, 3.91, 7.07], [3.58, 6.25, 7.08], [2.21, 8.58, 7.1], [4.92, 10.14, 9.22], [10.34, 0.76, 9.21], [8.99, 3.11, 9.2], [7.71, 5.46, 9.16], [6.3, 7.82, 9.15], [7.6, 10.1, 9.16], [-0.45, 0.76, 9.26], [-1.77, 3.07, 9.15], [10.33, 5.48, 9.14], [-4.54, 7.81, 9.23], [-3.19, 10.15, 9.16], [2.22, 0.84, 9.18], [0.81, 3.08, 9.15], [-0.46, 5.44, 9.19], [-1.86, 7.89, 9.15], [-0.47, 10.17, 9.22], [4.94, 0.86, 9.21], [3.62, 3.14, 9.21], [2.18, 5.5, 9.21], [0.83, 7.81, 9.24], [2.21, 10.13, 9.22], [7.64, 0.8, 9.21], [6.31, 3.16, 9.24], [4.91, 5.45, 9.17], [3.52, 7.77, 9.22], [3.52, 10.93, 11.26], [9.02, 1.51, 11.27], [7.68, 4.0, 11.31], [6.35, 6.27, 11.11], [4.87, 8.45, 11.24], [6.37, 10.87, 11.34], [11.68, 1.39, 11.28], [10.58, 3.91, 11.16], [9.02, 6.19, 11.32], [7.58, 8.59, 11.31], [-4.56, 10.94, 11.12], [0.87, 1.5, 11.47], [-1.9, 6.32, 11.11], [-3.15, 8.65, 11.31], [-1.91, 11.06, 11.22], [3.56, 1.64, 11.39], [0.72, 6.23, 11.4], [-0.57, 8.57, 11.35], [0.91, 10.98, 11.27], [6.4, 1.65, 11.28], [5.01, 3.99, 11.37], [3.54, 6.16, 11.41], [2.09, 8.62, 11.3], [2.06, 3.89, 11.4]], "top_of_the_easiest_route_A": [[5.56, 6.4, 21.94], [5.19, 9.4, 21.88], [2.72, 7.6, 21.95], [4.49, 7.79, 22.01], [11.28, 1.07, 21.82], [6.95, 1.43, 21.82], [2.04, 9.21, 21.82], [-1.22, 10.32, 21.88], [5.22, 1.65, 21.95], [-4.0, 11.5, 21.94], [4.5, 0.03, 22.01], [4.53, 5.0, 21.82], [0.17, 5.33, 21.82], [2.06, 1.39, 21.82], [-1.19, 2.46, 21.95], [-1.56, 5.52, 21.94], [9.54, 3.7, 21.88], [-2.23, 3.9, 22.01], [-2.26, 8.89, 21.8], [6.95, 9.22, 21.8], [8.83, 5.32, 21.8], [7.97, 1.47, 23.22], [1.5, 10.07, 23.22], [10.8, 0.17, 23.22], [9.01, 0.0, 23.22], [2.04, 6.82, 23.37], [6.61, 6.43, 23.38], [4.72, 10.33, 23.2], [1.08, 5.34, 23.28], [1.6, 2.17, 23.28], [4.08, 4.2, 23.28], [2.25, 3.9, 23.21], [-4.5, 10.58, 23.38], [-0.18, 10.26, 23.2], [4.88, 2.63, 23.37], [7.9, 9.18, 23.23], [8.38, 6.16, 23.23], [-2.76, 8.08, 23.23], [-4.51, 7.81, 23.18], [8.97, 2.83, 23.2], [-0.17, 2.26, 23.37], [-2.11, 6.41, 23.38], [4.95, 10.17, 0.68], [10.39, 0.82, 0.84], [9.0, 3.11, 0.68], [7.59, 5.4, 0.71], [6.31, 7.77, 0.62], [-5.88, 10.24, 0.71], [-0.46, 0.89, 0.66], [-1.81, 3.14, 0.74], [-3.13, 5.49, 0.62], [-4.51, 7.81, 0.79], [-3.19, 10.16, 0.62], [2.24, 0.79, 0.64], [0.85, 3.18, 0.82], [-0.44, 5.47, 0.64], [-1.72, 7.78, 0.71], [-0.43, 10.15, 0.68], [4.94, 0.76, 0.74], [3.58, 3.05, 0.82], [2.33, 5.48, 0.82], [1.0, 7.76, 0.66], [2.27, 10.11, 0.84], [7.61, 0.78, 0.84], [6.22, 3.07, 0.66], [4.96, 5.45, 0.64], [3.63, 7.81, 0.74], [5.66, 6.39, 13.28], [5.32, 9.54, 13.31], [2.9, 7.57, 13.34], [4.66, 7.89, 13.36], [11.33, 1.24, 13.33], [6.84, 1.35, 13.33], [2.2, 9.14, 13.33], [-1.12, 10.14, 13.3], [5.13, 1.53, 13.34], [-4.03, 11.44, 13.28], [-2.24, 11.54, 13.35], [4.51, 5.05, 13.23], [0.21, 5.35, 13.21], [2.13, 1.39, 13.22], [-1.13, 2.59, 13.34], [-1.5, 5.62, 13.3], [9.54, 3.72, 13.3], [11.27, 3.99, 13.32], [-2.11, 8.73, 13.19], [7.03, 9.36, 13.24], [8.91, 5.32, 13.31], [7.95, 1.41, 14.62], [1.62, 10.08, 14.63], [10.79, 0.26, 14.64], [9.04, 0.01, 14.55], [2.3, 6.72, 14.73], [6.61, 6.36, 14.73], [4.78, 10.38, 14.71], [1.25, 5.32, 14.63], [1.61, 2.29, 14.63], [4.01, 4.12, 14.62], [2.28, 3.91, 14.53], [-4.49, 10.66, 14.75], [-0.13, 10.21, 14.7], [4.69, 2.49, 14.72], [8.02, 9.25, 14.65], [8.36, 6.2, 14.65], [-2.72, 7.99, 14.64], [-4.47, 7.82, 14.6], [9.0, 2.84, 14.7], [-0.13, 2.5, 14.75], [-1.98, 6.42, 14.74], [5.58, 6.38, 16.13], [5.25, 9.44, 16.12], [2.78, 7.62, 16.15], [4.54, 7.82, 16.11], [11.29, 1.06, 16.12], [7.0, 1.45, 16.11], [2.07, 9.24, 16.12], [-1.18, 10.28, 16.11], [5.25, 1.63, 16.14], [-3.98, 11.54, 16.15], [4.55, 0.01, 16.11], [4.54, 4.94, 16.1], [0.26, 5.35, 16.09], [2.06, 1.44, 16.11], [-1.18, 2.48, 16.15], [-1.5, 5.51, 16.14], [9.53, 3.72, 16.12], [11.3, 3.9, 16.11], [-2.22, 8.86, 16.09], [7.01, 9.25, 16.1], [8.82, 5.34, 16.12], [7.99, 1.43, 17.54], [1.56, 10.1, 17.54], [10.79, 0.2, 17.54], [9.03, 0.01, 17.53], [2.26, 6.77, 17.58], [6.55, 6.36, 17.58], [4.76, 10.3, 17.55], [1.23, 5.34, 17.54], [1.56, 2.29, 17.54], [4.03, 4.1, 17.54], [2.28, 3.91, 17.52], [-4.5, 10.68, 17.58], [-0.2, 10.27, 17.56], [4.76, 2.49, 17.58], [7.99, 9.24, 17.53], [8.32, 6.2, 17.54], [-2.73, 8.0, 17.52], [-4.49, 7.81, 17.53], [9.02, 2.87, 17.56], [-0.2, 2.46, 17.59], [-1.99, 6.39, 17.57], [5.56, 6.38, 19.02], [5.23, 9.43, 18.99], [2.76, 7.62, 19.03], [4.52, 7.81, 19.03], [11.3, 1.04, 18.98], [6.99, 1.46, 18.98], [2.02, 9.23, 18.98], [-1.2, 10.29, 18.99], [5.23, 1.62, 19.02], [-4.0, 11.53, 19.02], [4.52, 0.01, 19.03], [4.53, 4.94, 18.98], [0.24, 5.35, 18.98], [2.03, 1.43, 18.99], [-1.2, 2.48, 19.03], [-1.52, 5.52, 19.02], [9.52, 3.72, 18.99], [-2.24, 3.91, 19.03], [-2.23, 8.85, 18.97], [7.0, 9.26, 18.97], [8.79, 5.33, 18.98], [7.98, 1.44, 20.41], [1.53, 10.1, 20.41], [10.78, 0.18, 20.41], [9.02, 0.0, 20.44], [2.24, 6.76, 20.47], [6.54, 6.38, 20.47], [4.74, 10.28, 20.42], [1.21, 5.33, 20.42], [1.54, 2.29, 20.42], [4.02, 4.1, 20.42], [2.26, 3.91, 20.44], [-4.51, 10.67, 20.47], [-0.23, 10.28, 20.42], [4.74, 2.49, 20.47], [7.98, 9.24, 20.4], [8.3, 6.2, 20.4], [-2.75, 8.0, 20.4], [-4.5, 7.81, 20.42], [9.02, 2.87, 20.42], [-0.21, 2.46, 20.48], [-2.02, 6.38, 20.46], [3.63, 10.94, 2.87], [8.99, 1.58, 2.86], [7.65, 3.89, 2.77], [6.3, 6.27, 2.84], [4.98, 8.61, 2.74], [6.3, 10.95, 2.76], [11.73, 1.58, 2.79], [10.34, 3.92, 2.74], [9.01, 6.2, 2.75], [7.62, 8.62, 2.75], [-4.49, 10.92, 2.84], [0.91, 1.54, 2.78], [-0.5, 3.94, 2.81], [-1.83, 6.23, 2.86], [-3.12, 8.61, 2.76], [-1.81, 10.9, 2.74], [3.59, 1.51, 2.8], [2.25, 3.91, 2.82], [0.87, 6.24, 2.78], [-0.44, 8.59, 2.77], [0.89, 10.9, 2.86], [6.28, 1.57, 2.78], [4.96, 3.93, 2.77], [3.65, 6.26, 2.81], [2.25, 8.57, 2.79], [4.96, 10.14, 4.93], [10.36, 0.8, 4.94], [9.01, 3.14, 4.91], [7.65, 5.46, 4.9], [6.29, 7.83, 4.91], [7.64, 10.15, 4.9], [-0.47, 0.79, 4.93], [11.71, 3.12, 4.95], [10.34, 5.46, 4.93], [-4.52, 7.82, 4.9], [-3.15, 10.14, 4.92], [2.24, 0.77, 4.91], [0.87, 3.11, 4.92], [-0.46, 5.46, 4.93], [-1.81, 7.82, 4.9], [-0.48, 10.13, 4.93], [4.95, 0.76, 4.93], [3.6, 3.11, 4.92], [2.24, 5.48, 4.93], [0.89, 7.81, 4.95], [2.25, 10.14, 4.94], [7.64, 0.78, 4.94], [6.3, 3.12, 4.92], [4.95, 5.46, 4.91], [3.6, 7.82, 4.94], [3.59, 10.94, 7.1], [9.01, 1.56, 7.09], [7.66, 3.9, 7.06], [6.28, 6.25, 7.05], [4.92, 8.6, 7.07], [6.28, 10.93, 7.07], [11.72, 1.57, 7.11], [10.37, 3.9, 7.06], [8.98, 6.29, 6.98], [7.66, 8.58, 7.05], [-4.53, 10.92, 7.08], [0.89, 1.56, 7.09], [-0.46, 3.89, 7.13], [-1.81, 6.25, 7.08], [-3.17, 8.57, 7.06], [-1.81, 10.94, 7.07], [3.59, 1.57, 7.08], [2.23, 3.9, 7.04], [0.87, 6.24, 7.11], [-0.48, 8.58, 7.1], [0.88, 10.94, 7.09], [6.3, 1.56, 7.05], [4.92, 3.91, 7.06], [3.57, 6.24, 7.1], [2.22, 8.58, 7.1], [4.92, 10.15, 9.21], [10.35, 0.8, 9.26], [9.06, 3.12, 9.14], [7.71, 5.48, 9.06], [6.3, 7.82, 9.13], [7.6, 10.1, 9.15], [-0.44, 0.75, 9.24], [-1.78, 3.13, 9.3], [10.3, 5.5, 9.07], [-4.52, 7.81, 9.23], [-3.15, 10.12, 9.14], [2.25, 0.77, 9.16], [0.9, 3.07, 9.26], [-0.52, 5.44, 9.25], [-1.84, 7.76, 9.24], [-0.46, 10.16, 9.21], [4.94, 0.83, 9.18], [3.62, 3.13, 9.23], [2.19, 5.48, 9.26], [0.84, 7.8, 9.26], [2.22, 10.15, 9.21], [7.67, 0.8, 9.22], [6.26, 3.13, 9.14], [4.92, 5.44, 9.16], [3.53, 7.78, 9.21], [3.5, 10.93, 11.27], [9.06, 1.55, 11.37], [6.36, 6.28, 11.11], [4.9, 8.46, 11.22], [6.36, 10.87, 11.31], [11.75, 1.38, 11.32], [11.15, 5.01, 11.28], [7.57, 8.59, 11.33], [-4.52, 10.81, 11.12], [0.98, 1.46, 11.35], [-0.2, 3.8, 11.49], [-4.51, 6.26, 11.33], [-3.14, 8.63, 11.32], [-1.89, 11.05, 11.21], [3.58, 1.65, 11.37], [2.28, 3.9, 11.23], [0.82, 6.25, 11.35], [-0.54, 8.62, 11.32], [0.91, 10.97, 11.26], [6.35, 1.58, 11.26], [4.89, 3.98, 11.39], [3.5, 6.19, 11.37], [2.13, 8.65, 11.29], [7.62, 3.91, 11.33]]}, "run_times": ["search for forms and paths on the learned potential PET-MAD, 16 runs (95 to 318 atoms): 2 to 2,599 s each on 8 vCPUs (AMD EPYC, AMD EPYC 9755, Intel Xeon).", "search for forms and paths on the learned potential PET-MAD, 2 runs (317 to 319 atoms): 11,392 to 21,624 s each on 16 vCPUs (AMD EPYC 9755, Intel Xeon 6975P-C).", "force constants on the learned potential PET-MAD, from which DFT's optimiser starts, 8 runs (317 to 318 atoms): 140 to 977 s each on 8 vCPUs (AMD EPYC 9755).", "r²SCAN relaxations of forms, paths and saddles in the DFT code, 10 runs (317 to 318 atoms): 14 to 221 s each on one H100.", "r²SCAN single point, with a search for lower electronic states, in the DFT code, 9 runs (317 to 318 atoms): 105 to 143 s each on one H100.", "PBEsol stresses of the perfect crystal, for its lattice, in the DFT code (2 atoms): 13 s on 16 vCPUs (AMD EPYC).", "PBEsol single point, with a search for lower electronic states, in the DFT code, 4 runs (317 to 318 atoms): 54 to 57 s each on one H100.", "RPBE stresses of the perfect crystal, for its lattice, in the DFT code (2 atoms): 13 s on 16 vCPUs (AMD EPYC).", "RPBE single point, with a search for lower electronic states, in the DFT code, 4 runs (317 to 318 atoms): 59 to 75 s each on one H100.", "r²SCAN single point, with a search for lower electronic states, in the DFT code (318 atoms): 100 s on one H200.", "PBEsol single point, with a search for lower electronic states, in the DFT code (318 atoms): 60 s on one H200.", "RPBE single point, with a search for lower electronic states, in the DFT code (318 atoms): 60 s on one H200.", "r²SCAN relaxations of forms, paths and saddles in the DFT code, 8 runs (95 to 96 atoms): 163 to 811 s each on 8 vCPUs (AMD EPYC 9755).", "r²SCAN single point, with a search for lower electronic states, in the DFT code, 8 runs (95 to 96 atoms): 584 to 1,507 s each on 8 vCPUs (AMD EPYC, AMD EPYC 9755).", "PBEsol single point, with a search for lower electronic states, in the DFT code, 5 runs (95 to 96 atoms): 355 to 702 s each on 8 vCPUs (AMD EPYC, AMD EPYC 9755).", "RPBE single point, with a search for lower electronic states, in the DFT code, 5 runs (95 to 96 atoms): 338 to 835 s each on 8 vCPUs (AMD EPYC, AMD EPYC 9755)."]}